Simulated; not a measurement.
{"formula": "La3NiRh8", "space_group": "R-3m", "property": "orbital make-up of the electronic states", "method": {"name": "r²SCAN, with Löwdin's projections of the states", "program": "our DFT code", "known_error": "In our tests on 61 crystals, our DFT code and VASP agreed within 0.05 eV on a centre and 1 point on a share nine times in ten, but another choice of orbitals often changes a share by 10 to 60% of itself, and typically moves a centre by 0.1 eV, or by 0.3 for an early metal's d and 0.7 for a metal's p."}, "notes": ["Our DFT code projects the states on free atoms' orbitals, made orthogonal by Löwdin's method, and our own script averages over energy, so counts and shares are approximate.", "A shell's centre is the mean energy of the middle 80% of its filled states, over all its element's atoms, and its marks are the means around their 10% and 90% points. Its count includes its share of the bonds, so a formally empty shell has one too.", "Energies are from the Fermi level, and states are counted down to −12 eV, or −17 for La 5d. A shell may have gaps between its marks, so its centre is a mean and needn't be a level. Weight in a distant band can pull a mark far out, and the centre too.", "Densities of states are of both spins, and are converged to about 5%, except beside narrow peaks and in dips. Those at the Fermi level are averaged over about 0.1 eV, so beside a steep edge they take in its tail.", "The rest of the states lies in shells that aren't named, such as most elements' outer s, or in no orbital, as between the atoms. Most metals' empty p shells aren't projected on, so their neighbours' counts and shares take in part of that weight.", "The d shell of La is wide enough to take in part of the neighbours' states, so its weight in the filled states and at the Fermi level can be too high.", "The f shell of La is empty in the free atom, so its count is mixed in from other states, and its weight in the filled states and at the Fermi level depends much on the projection."], "caution": "The crystal's structure or ground state is in some doubt; see the notes after the results.", "structure": {"cell": {"a": 5.337, "c": 25.917}, "sites": [["La", "3a", 0, 0, 0], ["La", "6c", 0, 0, 0.1388], ["Ni", "3b", 0, 0, 0.5], ["Rh", "6c", 0, 0, 0.332], ["Rh", "18h", 0.1654, 0.8346, 0.4163]], "relaxed_in": "r²SCAN", "starting_structure": "a calculated one from the Open Quantum Materials Database"}, "values": {"filled_shells": {"La 5d": {"electrons_per_atom": 2.2, "centre_eV": -2.51, "lower_mark_eV": -4.5, "upper_mark_eV": -0.7}, "La 4f": {"electrons_per_atom": 0.2, "centre_eV": -1.69, "lower_mark_eV": -3.7, "upper_mark_eV": -0.4}, "Ni 3d": {"electrons_per_atom": 8.7, "centre_eV": -1.63, "lower_mark_eV": -3.0, "upper_mark_eV": -0.6}, "Rh 4d": {"electrons_per_atom": 8.2, "centre_eV": -2.41, "lower_mark_eV": -4.3, "upper_mark_eV": -0.6}}, "states_at_the_fermi_level_per_eV_per_atom": 0.9, "mean_states_per_eV_per_atom_in_ranges_from_the_fermi_level": {"−1.5 to 0 eV": 1.62, "−0.3 to 0 eV": 1.06, "0 to 0.3 eV": 0.68, "0 to 1.5 eV": 0.64}, "shares_at_the_fermi_level_percent": {"Rh 4d": 71, "Ni 3d": 9, "La 5d": 9, "La 4f": 2, "the rest": 10}, "states_at_the_fermi_level_per_eV_per_atom_of_its_element": {"La 5d": 0.32, "La 4f": 0.055, "Ni 3d": 0.99, "Rh 4d": 0.96}}, "ground_state": {"method": "r²SCAN", "program": "our DFT code", "energy_above_hull_meV_per_atom": 31, "magnetic_order": "antiferromagnetic"}, "notes_on_the_results": {"notes": ["Within 1.5 eV of the Fermi level the density of states, per eV and atom and averaged over about 0.1 eV, is highest (2.12) at −0.90 eV. Within 1.5 eV of the Fermi level it is lowest (0.46) at +1.20 eV.", "The remaining notes are on the crystal's structure and ground state.", "Only some starts reach its moments, and DFT often gives such a metal moments that the real one lacks, so this one's may not be real."]}, "run_times": {"this_property": ["Our DFT code, r²SCAN single point with density of states (24 atoms, 112 k-points, 768-point k-mesh for the density of states, spin-polarised): 4.2 min on 16 vCPUs (AMD EPYC)."]}}